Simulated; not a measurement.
{"formula": "AuI", "space_group": "Cmme", "property": "Mössbauer parameters", "of": {"nucleus": "197Au"}, "method": {"name": "r²SCAN+rVV10", "program": "dft", "known_error": "Those of linear gold(I) were 11 to 38% too small, and those of square-planar gold(III) up to 1.9 mm/s off, most of all where the measured one is near zero."}, "notes": ["Spin–orbit coupling is left out, which can move the gradients at and beside Au and I. In our tests it moved some heavy elements' by next to nothing, and Bi's in Bi₂Se₃ by over half.", "The remaining notes are on the crystal's structure and ground state.", "In our tests on compounds of Rh, Ir, Pd, Pt or Au with oxygen or a halogen, the gap in r²SCAN+rVV10 was typically 30 to 50% narrower than HSE06's, which may itself be too wide.", "With spin–orbit coupling a gap in r²SCAN+rVV10 is usually too narrow, so it needn't be nearer the real one than the gap without."], "caution": "The crystal's structure or ground state is in some doubt; see the notes after the results.", "structure": {"cell": {"a": 5.789, "b": 6.155, "c": 7.219}, "sites": [["Au", "4e", 0.25, 0.25, 0], ["I", "4g", 0, 0.25, 0.3048]], "relaxed_in": "r²SCAN+rVV10", "starting_structure": "a calculated one from the Alexandria database"}, "values": {"sites": {"Au": {"isomer_shift_mm_per_s": null, "quadrupole_splitting_mm_per_s": -2.79, "Vzz_1e21_V_per_m2": -26.3, "asymmetry": 0.1, "Vzz_axis": "towards a neighbouring I"}}}, "ground_state": {"method": "r²SCAN+rVV10", "program": "dft", "energy_above_hull_meV_per_atom": 6, "magnetic_order": "none"}, "notes_on_the_results": {"notes": ["The parameters are for atoms at rest. Velocities are for the γ ray of 77.3 keV. The splitting has the sign of eQVzz, for the ground level's tabulated quadrupole moment Q of +547 mb (Stone, IAEA, INDC(NDS)-0833, 2021).", "At Au the isomer shift comes out as −0.37 mm/s.", "By Löwdin's projections in the DFT code, Au's d orbitals hold 9.78 electrons, and dxy + dx²−y² − (dxz + dyz)/2 − dz² is +0.13, with z along the axis of Vzz. These counts move charge from anions to cations, so they compare only between sites with like neighbours, and to about 0.03 electron. A positive imbalance makes Vzz more positive, but uneven p orbitals, which aren't counted, often outweigh it.", "The isomer shift is against a source in Pt, from the density at the nucleus by a straight line that is fitted to the measured shifts of 12 sites. It misses those by nearly a fifth of their range, so the shift isn't given as a value.", "The remaining notes are on the crystal's structure and ground state.", "The crystal's relaxation moved far from the starting structure.", "The crystal's relaxation began in space group C2/m with 4 atoms in the primitive cell, and ended within 0.03 Å of the higher symmetry of space group Cmme."]}, "run_times": {"this_property": ["r²SCAN+rVV10 single point with electric field gradients (4 atoms, 300 k-points): 17 s on 4 vCPUs (Intel Xeon).", "r²SCAN+rVV10 single point (4 atoms, 300 k-points): 14 s on 4 vCPUs (Intel Xeon).", "Together these used 2.1 vCPU-minutes."]}}